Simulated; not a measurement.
{"formula": "V3Ni", "space_group": "Pm-3n", "property": "core-level shift in X-ray photoemission", "of": {"line": "Ni 2p", "reference": "NiAl, in space group 221"}, "method": {"name": "r²SCAN without spin–orbit coupling, with a core electron lifted to the Fermi level on one atom in a supercell of 32 atoms, and the valence electrons relaxed (ΔSCF). Our own script subtracts the reference crystal's result", "program": "VASP 6.6.1", "known_error": "Our only tests on magnets were ten lines of Fe, Co, Ni, NiO, Co₃Sn₂S₂, CuBi₂O₄ and VN (to which r²SCAN gives moments), of which divalent Cu's lay 1.5 eV below the measured one, and the others from 0.7 below to 0.4 above, while in ionic oxides without moments most lines were about 1 eV too high."}, "notes": ["The spins were started in the crystal's antiferromagnetic order. The reference, NiAl, is calculated with no moments allowed, so any shift includes what the moments themselves do.", "A positive shift is a higher binding energy than the reference's. The initial-state part is from the level's depth in the ground state, and the screening part is positive where the hole is screened less well than in the reference. Satellites, vibrations and surfaces are left out.", "The level's depth is from the crystal's own cell, and the screening part from two runs of the supercell with the same settings, with the hole and without. There the hole's atom is a species of its own, and the others may have softer PAW files.", "The reference was calculated at its measured structure."], "caution": "The crystal's structure or ground state is in some doubt; see the notes after the results.", "values": {"binding_energy_from_the_fermi_level_eV": 853.08, "binding_energy_shift_eV": 0.28, "initial_state_part_eV": 0.64, "screening_part_eV": -0.36, "counted_from": "the Fermi level", "reference_counted_from": "the Fermi level"}, "structure": {"cell": {"a": 4.641}, "sites": [["V", "6c", 0.25, 0, 0.5], ["Ni", "2a", 0, 0, 0]], "relaxed_in": "r²SCAN", "starting_structure": "a calculated one from the Materials Project"}, "ground_state": {"method": "r²SCAN", "program": "our DFT code", "energy_above_hull_meV_per_atom": 0, "magnetic_order": "antiferromagnetic"}, "notes_on_the_results": {"notes": ["The remaining notes are on the crystal's structure and ground state.", "DFT often gives a metal weak moments that the real one lacks, so this one's may not be real."]}, "run_times": {"this_property": ["VASP, r²SCAN ground state with its core levels, 2 runs: 33 s (2 atoms, 8,788 k-points) and 11 min (8 atoms, 864 k-points, spin-polarised) on 16 vCPUs.", "VASP, r²SCAN ΔSCF core-level binding energy from a ground state and a core-hole run, 2 runs (32 atoms, 4×4×4 k-mesh): 3.7 min and 40 min (spin-polarised) on 16 vCPUs (AMD EPYC).", "Together these used 15 vCPU-hours.", "Its runs, timed or not, include those on its reference."]}}